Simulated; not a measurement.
{"formula": "CePt2", "space_group": "Fd-3m", "property": "a calculation that gave no result", "of": "relaxed structure and ground state", "method": {"name": "AM05", "program": "VASP 6.6.1", "in_general": "The crystal is relaxed with density functional theory in VASP, a plane-wave PAW code, using AM05, a GGA functional, with spin. DFT starts from a learned potential's guess (PET-MAD or PET-OMat) where that lies near the starting structure, and from the starting structure too where the guess goes far. A few collinear magnetic orders are tried wherever a moment survives, and the relaxation keeps the starting symmetry unless such an order lowers it. All this is at 0 K, for perfectly ordered crystals, without zero-point energy, spin–orbit coupling, a Hubbard U or long-range dispersion forces. VASP gives the energies, forces and stresses, and our own optimiser moves the atoms and the cell, with the stress corrected for the finite cutoff."}, "notes": ["Its times may leave out other runs that it had begun."], "structure": {"relaxed_in": null, "starting_structure": "a calculated one from the Materials Project", "before_relaxation": {"space_group": "Fd-3m", "origin_choice": 2, "cell": {"a": 7.762}, "sites": [["Ce", "8a", 0.125, 0.125, 0.125], ["Pt", "16d", 0.5, 0.5, 0.5]]}}, "notes_on_the_results": {"notes": ["The electrons settled in another state when the bands were calculated."]}, "run_times": {"this_calculation": ["VASP, AM05 single point, 22 runs: from 38 s (6 atoms, 4×4×4 k-mesh, spin-polarised, light settings) to 49 min (12 atoms, 216 k-points, spin-polarised) on 16 vCPUs, summing to 4.0 h.", "The learned potential PET-OMat, finite-difference Hessian to precondition DFT's relaxation (6 atoms): 10 s on 4 vCPUs (AMD EPYC).", "VASP, AM05 relaxation (6 atoms, 6×6×6 k-mesh, 3 steps): 1.7 min on 16 vCPUs (Intel Xeon).", "VASP, AM05 single point with band energies, 2 runs (6 atoms, 8×8×8 k-mesh, bands at 45 k-points, spin-polarised): 3.4 to 4.1 min each on 16 vCPUs.", "Together these used 67 vCPU-hours."]}}